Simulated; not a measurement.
{"what": "The passage of one Sc atom through monolayer 1T-HfS₂ with one S vacancy in the upper face.", "series": ["Metals through monolayer 1T-HfS₂ with one S vacancy in the upper face (the metal changes)", "Sc through openings in monolayer 1T-HfS₂ (the opening changes)", "Sc through sheets with one chalcogen vacancy in the upper face (the sheet changes)"], "method": "Plane-wave PAW DFT in our DFT code, with a smooth cutoff about 330 eV, Gaussian smearing of 0.01 eV, a dipole correction and a search for lower electronic states at each minimum and top. Structures, and every value that names no other method, are from r²SCAN+rVV10 on Γ alone, at its own lattice constant. The values of HSE06+rVV10, rev-vdW-DF2, RPBE are single points at those structures, and not their own minima or saddles. HSE06's rVV10 has our DFT code's own fitted damping. RPBE has no dispersion. Each value under energies includes the change that r²SCAN+rVV10 gave on a Γ-centred 3×3 k-mesh. The periodic cell is neutral, with one guest, and the sheet free-standing, with no substrate, metal film or field. Energies are static, with no zero-point or thermal terms, and with collinear spin and no spin–orbit coupling.", "search": "The learned potential PET-MAD-S 1.6 proposed the structures: it dropped the atom on up to ten spots of each face (or of one, where they're alike) and put it at 16 random places in the sheet, all within 2.7 Å of the defect's middle, and relaxed 15 ways through, of which 3 had their minima relaxed in DFT. The minima and tops given here were then relaxed in r²SCAN+rVV10, with every atom free and the cell fixed, the tops by a climbing elastic band. The atom was also dropped into the widest channel in r²SCAN+rVV10 itself. The path is the lowest over all those hops, which may be joined through copies by symmetry. Hops that looked far lower than the highest weren't climbed. No path was tried on which the atom stays behind in place of one of the sheet's, so a lower route may exist.", "lab_check": "The barriers are unchecked, as we found no measured one for a metal's passage through a known opening. Against related measurements, mostly on supported sheets or bulk crystals, r²SCAN+rVV10 missed two of our marks. Taking a top under the free atom's energy plus 0.3 eV as passable, it gave 4 of 5 reported outcomes (3 of them inferred with DFT's help), but not the only one that was blocked, Au at bilayer silica. For K on graphene it gave a binding 46% (0.46 eV) stronger, and a height just over 7% lower, than those on graphite, against marks of 25% and 7%. It met our marks on 6 bond lengths in graphene's holes (1.2% off on average; 4 are EXAFS fits of N-doped carbon powders) and on adatoms' sites and magnetism (5 of 6 right, but not Co's site).", "known_errors": "The search can miss a lower path or minimum. A second one, with other random starts and twice the effort, moved 5 of 58 random cases' barriers by over 0.1 eV: one down by 0.4 eV (53%), and four up by 8 to 14%. Another learned potential led DFT to a barrier over 0.1 eV lower in 2 of 27 (by 4 to 5%), and to such a deeper minimum in 1 of 28 (by 7% of its binding). Cells about twice as large moved 10 barriers by 0.05 eV on average (1.5% of their mean, but 45% of the smallest), and their binding energies by up to 7%, though the cases that depend most on the k-mesh weren't among them. In 4 cases VASP, on the same structures, differed by up to 0.02 eV in the barrier (at most 8%) and up to 0.13 eV in the binding energy (29% of that one).", "definitions": "A minimum counts if the guest has pulled none of the sheet's atoms from its place and lies within 3.5 Å of the defect's axis, or else only where no other was found. A landing is the lowest such one that an atom dropped from that side relaxed into, which can lie within the sheet, or at which the proposed paths stopped at over 1.9 Å from the middle on that side, if the way from there has the same top. A barrier is the path's top over that landing, so it leaves out the energy to get away again afterwards. The binding energy is the free atom's and the empty sheet's, less that of the deepest minimum that counts, which needn't lie on the path. A height is over the sheet's middle plane, as that lies about the atom. The solid metal is hcp Sc.", "doubts": ["Some of these results are doubtful; see the notes after them."], "empty_sheet": {"cell": "Hf16S31", "unstrained_lattice_constant_A": 3.633, "faces_are_alike": false, "widest_straight_channel_radius_to_the_nuclei_A": 2.03, "cell_moment_muB": {"r²SCAN+rVV10": 0.0, "HSE06+rVV10": 0.0, "rev-vdW-DF2": 0.0, "RPBE": 0.0}, "highest_filled_and_lowest_empty_level_from_the_upper_vacuum_eV": {"r²SCAN+rVV10": [-5.13, -4.97], "HSE06+rVV10": [-5.17, -4.81]}, "about": "This is the lowest form that was found from starts near the plain cut. One whose atoms have hopped to other sites could be lower.", "largest_move_as_the_opening_relaxed_A": 0.41}, "free_atom_moment_muB": {"r²SCAN+rVV10": 1.0, "HSE06+rVV10": 1.0, "rev-vdW-DF2": 1.0, "RPBE": 1.0}, "energies": {"barrier_from_above_eV": {"r²SCAN+rVV10": 2.55, "HSE06+rVV10": 2.48, "rev-vdW-DF2": 2.08, "RPBE": 2.21}, "barrier_from_below_eV": {"r²SCAN+rVV10": 2.67, "HSE06+rVV10": 2.62, "rev-vdW-DF2": 2.17, "RPBE": 2.3}, "binding_energy_eV": {"r²SCAN+rVV10": 4.32, "HSE06+rVV10": 4.11, "rev-vdW-DF2": 4.21, "RPBE": 3.7}, "top_over_the_free_atom_eV": {"r²SCAN+rVV10": -1.66, "HSE06+rVV10": -1.49, "rev-vdW-DF2": -2.04, "RPBE": -1.4}, "deepest_minimum_over_the_solid_metal_eV": {"r²SCAN+rVV10": -0.13}, "top_over_the_solid_metal_eV": {"r²SCAN+rVV10": 2.54}, "deepest_minimum_over_an_adatom_on_the_perfect_sheet_eV": {"r²SCAN+rVV10": -0.07, "HSE06+rVV10": -0.28, "rev-vdW-DF2": 0.2, "RPBE": 0.11}, "top_over_an_adatom_on_the_perfect_sheet_eV": {"r²SCAN+rVV10": 2.6, "HSE06+rVV10": 2.35, "rev-vdW-DF2": 2.36, "RPBE": 2.42}}, "agreement": {"barrier_from_above": "The 4 functionals span 0.47 eV (18% of r²SCAN+rVV10's value), and agree on the sign.", "binding_energy": "The 4 functionals span 0.62 eV (14% of r²SCAN+rVV10's value), and agree on the sign.", "top_over_the_free_atom": "The 4 functionals span 0.64 eV (39% of r²SCAN+rVV10's value), and agree on the sign."}, "rates": {"about": "log₁₀ of the passages a second of an atom at the upper landing, by Arrhenius's law with an assumed, and not calculated, attempt frequency of 10¹³ per second. It leaves out getting away on the far side, and the atom's leaving by easier ways.", "at_100_C": {"r²SCAN+rVV10": -21.4, "HSE06+rVV10": -20.5, "rev-vdW-DF2": -15.1, "RPBE": -16.8, "spread_in_decades": 6.3}, "at_400_C": {"r²SCAN+rVV10": -6.1, "HSE06+rVV10": -5.6, "rev-vdW-DF2": -2.6, "RPBE": -3.5, "spread_in_decades": 3.5}}, "landing_from_above": {"height_A": 2.37, "nearest_neighbours_A": {"S": [2.45, 2.45], "Hf": [3.12, 3.12, 3.5]}, "guest_hirshfeld_moment_muB": 0.51, "guest_bader_charge_e": 1.2, "largest_move_of_a_sheet_atom_A": 0.38, "cell_moment_muB": {"r²SCAN+rVV10": 1.0, "HSE06+rVV10": 1.0, "rev-vdW-DF2": 1.0, "RPBE": 1.0}, "about_the_moments": "On the finer k-mesh r²SCAN+rVV10 gives the cell 1.21 μB, so these moments, and the splitting of any levels, come partly from the coarser one.", "highest_filled_and_lowest_empty_level_from_the_upper_vacuum_eV": {"r²SCAN+rVV10": [-4.5, -4.36], "HSE06+rVV10": [-4.55, -4.21]}}, "landing_from_below": {"height_A": -2.37, "nearest_neighbours_A": {"S": [2.4, 2.4, 2.4], "Hf": [3.17, 3.17, 3.18]}, "guest_hirshfeld_moment_muB": 0.37, "guest_bader_charge_e": 1.52, "largest_move_of_a_sheet_atom_A": 0.32, "cell_moment_muB": {"r²SCAN+rVV10": 3.0, "HSE06+rVV10": 3.0, "rev-vdW-DF2": 3.0, "RPBE": 3.0}, "about_the_moments": "On the finer k-mesh r²SCAN+rVV10 gives the cell 1.0 μB, so these moments, and the splitting of any levels, come partly from the coarser one.", "highest_filled_and_lowest_empty_level_from_the_upper_vacuum_eV": {"r²SCAN+rVV10": [-5.39, -5.16], "HSE06+rVV10": [-5.46, -4.99]}}, "top_of_the_path": {"height_A": 0.56, "nearest_neighbours_A": {"S": [2.42, 2.47, 2.56, 2.69], "Hf": [2.88, 3.08, 3.14]}, "guest_hirshfeld_moment_muB": 0.03, "guest_bader_charge_e": 1.6, "sheet_bonds_opened": ["Hf–S from 2.51 to 4.88 Å"], "sheet_bonds_made": ["Hf–S from 4.25 to 2.64 Å"], "largest_move_of_a_sheet_atom_A": 2.34, "cell_moment_muB": {"r²SCAN+rVV10": 1.0, "HSE06+rVV10": 1.0, "rev-vdW-DF2": 1.0, "RPBE": 1.0}, "about_the_moments": "On the finer k-mesh r²SCAN+rVV10 gives the cell 0.78 μB, so these moments, and the splitting of any levels, come partly from the coarser one.", "highest_filled_and_lowest_empty_level_from_the_upper_vacuum_eV": {"r²SCAN+rVV10": [-4.86, -4.71], "HSE06+rVV10": [-4.92, -4.56]}, "energy_of_bending_the_sheet_alone_eV": 4.35}, "lower_minimum_away_from_the_opening": {"under_the_deepest_that_counts_eV": 0.21, "height_A": -2.56, "from_the_axis_A": 3.67, "nearest_neighbours_A": {"S": [2.4, 2.42, 2.42], "Hf": [3.11, 3.27, 3.3]}}, "path": {"about": "From above to below, in r²SCAN+rVV10, without the finer mesh. Energies count from the landing from above, and the images' include the smearing's entropy.", "steps": [{"minimum_eV": 0.0, "height_A": 2.37, "nearest_neighbours_A": {"S": [2.45, 2.45], "Hf": [3.12, 3.12, 3.5]}}, {"hop": "climbed", "top_eV": 2.19, "images_height_A": [2.37, 1.54, 1.2, 0.56, -0.99, -1.82, -2.74, -2.73, -2.37], "images_eV": [0.0, 1.08, 1.8, 2.19, 1.4, 1.47, 0.83, 0.73, -0.16], "images_cell_moment_muB": [1.0, 1.0, 1.0, 1.0, 1.0, 1.0, 1.0, 1.0, 3.0], "its_dips_relaxed": [{"minimum_eV": 1.18, "height_A": -1.48, "nearest_neighbours_A": {"S": [2.38, 2.42, 2.45, 2.57], "Hf": [3.0, 3.33, 3.55]}}]}, {"minimum_eV": -0.16, "height_A": -2.37, "nearest_neighbours_A": {"S": [2.4, 2.4, 2.4], "Hf": [3.17, 3.17, 3.18]}}], "crosses_this_far_from_the_axis_A": 1.4}, "structures": {"about": "Cartesian positions in Å, from r²SCAN+rVV10, of the guest and of 24 of the sheet's atoms about its way.", "cell": [[14.533, 0.0, 0.0], [-7.267, 12.586, 0.0], [0.0, 0.0, 17.0]], "empty": ["Hf -2.09 1.21 -0.27", "S -1.76 -1.01 -1.39", "Hf -3.67 4.26 0.06", "S -1.82 3.06 1.38", "S -3.79 2.19 -1.58", "Hf 0.00 -2.41 -0.27", "S 1.74 -3.10 1.38", "S 0.00 -4.37 -1.58", "Hf 2.09 1.21 -0.27", "S 3.56 0.04 1.38", "S 1.76 -1.01 -1.39", "Hf 0.00 4.20 0.01", "S 1.82 3.06 1.38", "S 0.00 2.03 -1.39", "S -1.83 5.25 -1.41", "Hf 3.64 -2.10 0.01", "Hf 5.52 1.04 0.06", "S 5.46 -1.04 -1.41", "Hf 3.67 4.26 0.06", "S 3.79 2.19 -1.58", "S 1.83 5.25 -1.41", "S -3.56 0.04 1.38", "Hf -3.64 -2.10 0.01", "S -1.74 -3.10 1.38"], "landing_from_above": ["Sc 0.00 1.51 2.13", "Hf -1.82 1.07 -0.36", "S -1.79 -1.09 -1.53", "Hf -3.62 4.19 0.05", "S -1.77 3.05 1.41", "S -3.72 2.19 -1.48", "Hf 0.00 -2.27 -0.19", "S 1.75 -3.06 1.43", "S 0.00 -4.31 -1.43", "Hf 1.82 1.07 -0.36", "S 3.45 0.04 1.36", "S 1.79 -1.09 -1.53", "Hf 0.00 4.18 -0.14", "S 1.77 3.05 1.41", "S 0.00 2.19 -1.73", "S -1.87 5.29 -1.45", "Hf 3.65 -2.10 0.01", "Hf 5.44 1.07 0.07", "S 5.45 -1.01 -1.40", "Hf 3.62 4.19 0.05", "S 3.72 2.19 -1.48", "S 1.87 5.29 -1.45", "S -3.45 0.04 1.36", "Hf -3.65 -2.10 0.01", "S -1.75 -3.06 1.43"], "landing_from_below": ["Sc 0.00 0.00 -2.45", "Hf -1.85 1.07 -0.10", "S -1.94 -1.12 -1.59", "Hf -3.62 4.20 0.04", "S -1.78 3.07 1.42", "S -3.63 2.10 -1.47", "Hf 0.00 -2.13 -0.10", "S 1.77 -3.07 1.42", "S 0.00 -4.19 -1.47", "Hf 1.85 1.07 -0.10", "S 3.55 0.01 1.42", "S 1.94 -1.12 -1.59", "Hf 0.00 4.23 0.00", "S 1.78 3.07 1.42", "S 0.00 2.24 -1.59", "S -1.84 5.25 -1.42", "Hf 3.66 -2.11 0.00", "Hf 5.45 1.04 0.04", "S 5.47 -1.03 -1.42", "Hf 3.62 4.20 0.04", "S 3.63 2.10 -1.47", "S 1.84 5.25 -1.42", "S -3.54 0.01 1.41", "Hf -3.66 -2.11 0.00", "S -1.77 -3.07 1.42"], "top_of_the_path": ["Sc 0.32 1.35 0.08", "Hf -2.29 1.31 -1.13", "S -1.23 -0.96 -1.18", "Hf -3.80 4.22 -0.30", "S -1.79 2.90 0.73", "S -4.18 2.34 -2.11", "Hf 0.01 -2.44 0.38", "S 1.83 -3.47 1.86", "S 0.05 -4.18 -1.27", "Hf 3.12 1.49 1.34", "S 4.58 -0.24 2.27", "S 1.63 -0.51 0.89", "Hf -0.10 4.39 -0.59", "S 1.47 3.35 1.21", "S -0.22 2.32 -2.13", "S -2.03 5.45 -1.75", "Hf 3.77 -2.14 0.80", "Hf 5.69 0.85 0.10", "S 5.17 -1.22 -1.13", "Hf 3.49 4.22 -0.20", "S 3.49 1.77 -1.05", "S 1.88 5.31 -1.81", "S -3.49 0.22 0.85", "Hf -3.62 -2.08 -0.13", "S -1.94 -3.18 1.55"]}, "notes_on_the_results": {"doubts": ["The finer k-mesh moved r²SCAN+rVV10's barrier from 2.19 to 2.55 eV, so it probably depends on the cell's size too. On that mesh the guest leaves a band partly filled, which at this coverage costs an energy that a lone atom wouldn't pay."]}, "run_times": ["relaxation with r²SCAN+rVV10 in our DFT code (3 atoms): 8 s on 8 vCPUs (AMD EPYC).", "starting structures, relaxed by the learned potential PET-MAD-S 1.6 (47 atoms): 39 s on 4 vCPUs (AMD EPYC).", "r²SCAN+rVV10 relaxations in our DFT code, with searches for lower electronic states, 25 runs (47 to 48 atoms): 51 to 484 s each on 16 vCPUs (AMD EPYC, Intel Xeon).", "a search for resting places and paths, by the learned potential PET-MAD-S 1.6 (48 atoms): 1,008 s on 8 vCPUs (AMD EPYC).", "r²SCAN+rVV10 climbing elastic band in our DFT code, with a search for lower electronic states at its top, 3 runs (48 atoms): 1,184 to 1,822 s each on 16 vCPUs (AMD EPYC, Intel Xeon).", "single points in our DFT code, with searches for lower electronic states, by r²SCAN+rVV10, rev-vdW-DF2, RPBE, 5 runs (1 to 48 atoms): 48 to 897 s each on 16 vCPUs (AMD EPYC, AMD EPYC 9755, Intel Xeon).", "HSE06+rVV10 single point in our DFT code, started from r²SCAN+rVV10's, with searches for lower electronic states, 3 runs (48 atoms): 23 to 41 s each on one H100.", "single points in our DFT code, with searches for lower electronic states, by r²SCAN+rVV10 (47 atoms): 79 s on 16 vCPUs (AMD EPYC).", "HSE06+rVV10 single point in our DFT code, started from r²SCAN+rVV10's, with searches for lower electronic states, 2 runs (1 to 47 atoms): 12 to 26 s each on one H200.", "r²SCAN+rVV10 relaxation of the solid metal in our DFT code (2 atoms): 35 s on 8 vCPUs (AMD EPYC)."]}